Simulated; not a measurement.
{"formula": "Eu3Pt7B2", "space_group": "R-3m", "property": "Mössbauer parameters", "of": {"nucleus": "151Eu"}, "method": {"name": "r²SCAN", "program": "dft", "known_error": "In our tests its isomer shifts missed 26 measured ones by 1.3 mm/s on average, of a range of 14."}, "notes": ["The parameters are for atoms at rest. Velocities are for the γ ray of 21.54 keV. The coupling is eQVzz, for the ground level's tabulated quadrupole moment Q of +903 mb (Stone, IAEA, INDC(NDS)-0833, 2021). A site's number counts its element's sites in the structure's order.", "The isomer shift is against EuF₃, from the density at the nucleus by a straight line that is fitted to the measured shifts of 26 sites. It spreads the shifts of Eu(II) about half as widely again as they are measured. For Eu(III) it has held only in oxides and a fluoride. Beside Cl and Br, r²SCAN left that ion partly divalent, and its shift 4 mm/s too low. We haven't compared this nucleus's calculated couplings with measured ones.", "Spin–orbit coupling is left out, which can move the gradients at and beside Eu and Pt. In our tests it moved some heavy elements' by next to nothing, and Bi's in Bi₂Se₃ by over half.", "The gradients are those of the magnetic state, whose order, uneven filling of the orbitals or slight distortion can give a site a gradient or an asymmetry that the structure's symmetry forbids.", "In a metal, Eu that is really trivalent or of intermediate valence can come out too nearly divalent, with a shift that is several mm/s too low.", "The remaining notes are on the crystal's structure and ground state.", "r²SCAN puts Eu's filled 4f levels too high, which narrows the gap of a compound of divalent Eu or closes it, and its volume can be 5% too small.", "r²SCAN can choose the wrong magnetic order in a metal."], "caution": "The crystal's structure or ground state is in some doubt; see the notes after the results.", "structure": {"cell": {"a": 5.549, "c": 22.975}, "sites": [["Eu", "3a", 0, 0, 0], ["Eu", "6c", 0, 0, 0.1439], ["Pt", "3b", 0, 0, 0.5], ["Pt", "18h", 0.1655, 0.8345, 0.3988], ["B", "6c", 0, 0, 0.3311]], "relaxed_in": "r²SCAN", "starting_structure": "a measured one from the Crystallography Open Database"}, "values": {"sites": {"Eu1": {"isomer_shift_mm_per_s": -6.6, "quadrupole_coupling_mm_per_s": 23.32, "Vzz_1e21_V_per_m2": 18.6, "asymmetry": 0, "Vzz_axis": "along c (towards a neighbouring Eu)"}, "Eu2": {"isomer_shift_mm_per_s": -6.6, "quadrupole_coupling_mm_per_s": -0.15, "Vzz_1e21_V_per_m2": -0.118, "asymmetry": 0, "Vzz_axis": "along c (towards a neighbouring Eu)"}}, "mean_isomer_shift_mm_per_s": -6.6}, "ground_state": {"method": "r²SCAN", "program": "dft", "energy_above_hull_meV_per_atom": 0, "magnetic_order": "ferromagnetic"}, "notes_on_the_results": {"notes": ["At Eu2, a coarser mesh of k-points changes the quadrupole coupling by 0.03 mm/s.", "No hyperfine field is given, since in our tests at Eu and Gd its contact part was 3 to 8 times the whole measured field.", "The remaining notes are on the crystal's structure and ground state.", "Spin–orbit coupling takes the ground state's density of states at the Fermi level from 0.56 to 1.15 per eV per atom. So large a change may come from a sharp peak, and is then unreliable."]}, "run_times": {"this_property": ["r²SCAN single point with electric field gradients, 2 runs (12 atoms, spin-polarised): 32 s (500 k-points) and 62 s (1,323 k-points) on 16 vCPUs (AMD EPYC)."]}}